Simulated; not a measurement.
{"what": "Modifying a surface, as before an etch: added HBr, on a rearranged form of bare anatase TiO₂(001)", "coverage": "2 HBr molecules in the cell, which is 1.6 per nm², or 2/9 for each (1×1) cell of the unreconstructed face", "series": "The coverage changes, through 1, 2, 4, 7, 9 and 14 in the cell.", "method": "Plane-wave PAW DFT in our DFT code, with a smooth cutoff centred on 570 eV, a Γ-centred 2×2 mesh, a dipole correction, and Gaussian smearing of 0.02 eV, extrapolated to zero. Slabs and gases were relaxed in r²SCAN+rVV10. RPBE, rev-vdW-DF2 and HSE06 are single points on the r²SCAN+rVV10 structures and lattice, and of those only rev-vdW-DF2 has dispersion. The cell keeps the untreated lattice, so a modified layer can be strained. Energies have no zero-point, thermal or spin–orbit terms, and none is a barrier. Each slab's energy had a search for lower electronic states, spin-polarised ones included (a lighter one in HSE06). Each gas is the lowest of a few shapes, in each functional's own lowest spin, which needn't be the measured ground state.", "starting_surface": "Ti₃₆O₇₂, over 128.3 Å². The slab was cut from the bulk crystal, with 4 trilayers, of which the lowest 2 are held. Its back is bare and relaxed. This slab is the plain cut, which leaves out any reconstruction of the real clean face. An adsorbate can open its strained Ti–O–Ti bridges. All that, and any count in its name, describes the surface as it was first made. A further search with nothing added, on learned potentials and then in DFT, found a rearranged form, which is the start here. Its energy against the first, in eV a cell, is -0.79 in r²SCAN+rVV10, -2.06 in RPBE and -0.95 in rev-vdW-DF2. Back bonds broken: 8 Ti–O. New ones: 3 Ti–O. Atoms other than H, N, O, S and halogens that lie over 1.2 Å from the first places that they best match: 2 Ti (up to 2.6 Å). Its top, from which heights count, lies 1.7 Å above the first form's. A real surface needn't have this form.", "search": "Basin hopping with short anneals, on the learned potentials PET-MAD-XS and PET-MAD-S (1.6), which have no spin, tried 4,093 structures, with the added atoms on the surface, in its bonds and beneath it. From the lowest, 200 more were tried on another learned potential. The lowest from a search that began on the surface as it was first made was a start and a candidate too. The lowest structures at a lower coverage (repeated at other sites), at a neighbouring coverage (after a further search) and with other added elements were also tried here, first on a learned potential. The surface's own atoms could move, but none was added or lost. A structure didn't count if a molecule had come off (but for a hydride that hydrogen bonds hold), if two like added atoms had bonded, if one lay among the held atoms, or if it stood over 6 Å above the starting top. DFT calculated 22 of them and relaxed 21, with PET-MAD-S choosing the optimiser's steps. The lowest in this cell needn't be the real surface's form, nor one that it can reach.", "known_errors": "This surface's values haven't been checked against measurements. On elemental metals, r²SCAN+rVV10 overbound 14 measured adatoms by a mean 12% of their bonds (0.41 eV), and RPBE erred by 5%. Against nine measured enthalpies of reactions among main-group gases, the bare electronic energies were off by a mean 2% (0.16 eV) in r²SCAN+rVV10, 8% in RPBE, 5% in rev-vdW-DF2 and 2% in HSE06. Against four of tungsten's fluorides, which also lack spin–orbit coupling, r²SCAN+rVV10 overbound by a mean 7% (0.9 eV). Removal energies haven't been checked against measurements, and aren't etch rates. They can jump by several eV between coverages, with how well the hole heals. Of about 1,600 whose remaining atoms another calculation also reached, a fifth were over 10% lower with the rest in its lowest known form. RPBE's removal energies can be far below the others'. In one test each on Si, TiN and HfO₂, relaxing the slabs in RPBE at its own volume raised them by 1, 5 and 19% (up to 0.65 eV), which closed under a fifth of that difference. A second search, twice as hard and from another seed, ended over 0.05 eV a cell above or below the first in 3 of 78 plain overlayers, and in 33 of 76 rebuilt layers. Those 33 differed by a median 3% of the mean reaction energy (0.04 eV), and four by over 10%. On the same structures and one k-point, VASP differed from our DFT code by a mean 0.7% in both 173 reaction energies (0.01 eV) and 100 removal energies (0.03 eV). Lower structures can still have been missed. A rebuilt layer's shift of levels depends on the structure that its search ended in, which all the methods share. In 76 such layers a second search moved it by a mean 22% (0.24 eV) in r²SCAN+rVV10, and by up to 2 eV, with a change of sign. It moved 78 plain overlayers' shifts by a mean 4%, and seven of those by 0.05 to 0.5 eV.", "lowest_structure_in_r²SCAN+rVV10": "Back bonds broken in the cell: 4. Added atoms that lie beneath a neighbour, other than H on N, O or a halogen: 0. Still whole: 0 of the 2 HBr. New bonds among the surface's own atoms: 1 Ti–O.", "reaction_energies_eV (negative is downhill)": [{"reaction": "HBr(g) → HBr(surface, split or whole)", "mean_from_the_starting_surface": {"r²SCAN+rVV10": -1.97, "RPBE": -1.76, "rev-vdW-DF2": -1.82, "HSE06": -2.06}, "methods_on_its_sign": "they agree", "mean_from_1_to_2_in_the_cell": {"r²SCAN+rVV10": -1.24, "RPBE": -1.5, "rev-vdW-DF2": -1.23, "HSE06": -1.44}}], "taking_off_an_atom": {"about": "The energy to take one atom of the surface into the gas, alone or with ligands from within 5 Å. PET-MAD-S ranked up to 12 unlike atoms that have enough within that reach, mostly with only their own and the nearest others, and DFT relaxed what the easiest of those left behind. That had no further search, so each value is an upper bound on its reaction's energy in this cell. A lone atom was taken from a modified site. Bonds and moves are net changes, since a like atom can drop into the hole. Only these products were tried.", "from_this_surface": [{"leaves_as": "H₂O(g)", "its_unpaired_electrons_in_r²SCAN+rVV10": 0, "energy_eV": {"r²SCAN+rVV10": 2.49, "RPBE": 1.86, "rev-vdW-DF2": 2.24, "HSE06": 2.5}, "methods_on_the_sign": "they agree", "bonds_cut": {"Ti–O": 1, "O–H": 1}, "net_bonds_gained_by_the_rest": {"Ti–O": 1}, "its_ligands": "It had 1 of its 2 ligands, and took 1 from other atoms.", "atoms_tried": 4, "largest_move_of_the_rest_Å": 1.4, "with_the_rest_in_its_lowest_known_form": {"about": "Another calculation reached a lower structure of the remaining atoms, as the surface with O replaced by 2 Br (1 in the cell). Getting there from this one may take several hops, which weren't calculated.", "energy_eV": {"r²SCAN+rVV10": 0.9, "RPBE": 2.46, "rev-vdW-DF2": 1.14, "HSE06": 1.88}}}]}, "the_modified_layer": {"about": "All in r²SCAN+rVV10, as means over each group. For the surface's own atoms, two numbers are the values before and after the modification. Bonds are judged by distance. A back bond joins two of the starting surface's atoms, other than H and terminal groups, and counts as broken once it's 25% longer or another atom has gone into it. ICOHP (more negative for a stronger covalent bond, and not a bond energy) and the bond order ICOBI come from our DFT code's own, still provisional projection, and compare only between bonds of the same elements. Bader's charges are left out where their basins are in doubt. Löwdin's depend on the projection, and show only trends.", "added_atoms": [{"atoms": "2 Br, bonded to 1 Ti", "height_over_those_Å": 2.34, "Bader_charge_e": -0.53, "Löwdin_charge_e": -0.29, "Br–Ti": {"length_Å": 2.352, "ICOHP_eV": -4.4, "ICOBI": 1.03}}, {"atoms": "2 H, bonded to 1 O", "height_over_those_Å": 0.56, "Bader_charge_e": 0.64, "Löwdin_charge_e": 0.42, "H–O": {"length_Å": 0.976, "ICOHP_eV": -9.35, "ICOBI": 0.74}}], "lowest_and_highest_added_atom_over_the_starting_top_Å": [-0.45, 1.91], "mean_distance_to_the_nearest_like_added_atom_Å": {"H": 2.21, "Br": 4.03}, "the_surface's_atoms": [{"atoms": "1 O, bonded to 1 H of the added atoms", "rise_Å": 0.82, "Bader_charge_e": [-1.11, -1.14], "change_of_Löwdin_charge_e": 0.08, "back_bonds_an_atom": {"before": 2.0, "kept": 1.0, "broken": 1.0}, "kept_back_bonds": {"to": "Ti", "length_Å": [1.745, 1.749], "ICOHP_eV": [-7.92, -7.28], "ICOBI": [1.517, 1.269]}}, {"atoms": "1 lifted O, bonded to 1 H of the added atoms", "rise_Å": 2.13, "Bader_charge_e": [-1.19, -1.2], "change_of_Löwdin_charge_e": 0.0, "back_bonds_an_atom": {"before": 3.0, "kept": 0.0, "broken": 3.0, "new": {"Ti": 1.0}}}, {"atoms": "2 Ti, bonded to 1 Br of the added atoms", "rise_Å": 0.75, "Bader_charge_e": [2.26, 2.2], "change_of_Löwdin_charge_e": -0.11, "back_bonds_an_atom": {"before": 4.0, "kept": 3.0, "broken": 1.0}, "kept_back_bonds": {"to": "O", "length_Å": [1.823, 1.813], "ICOHP_eV": [-6.03, -6.06], "ICOBI": [0.996, 0.98]}}], "broken_back_bonds_in_the_cell": 4}, "levels_eV": {"about": "The edges are the highest filled and lowest empty levels on the mesh, from the vacuum over the top face. The whole slab's are often states of its untreated back, so the upper half's take only levels with a third or more of their weight above about the starting slab's middle, and can jump by 1 eV or more as a level crosses that share. They are a thin slab's, which may be surface states, and aren't the bulk's ionisation energy or electron affinity.", "edges": {"r²SCAN+rVV10": {"before": {"whole_slab": [-7.1, -4.71], "upper_half": [-7.31, -4.43]}, "after": {"whole_slab": [-7.68, -5.34], "upper_half": [-7.68, -5.0]}}, "HSE06": {"before": {"whole_slab": [-7.83, -4.29], "upper_half": [-8.03, -4.0]}, "after": {"whole_slab": [-8.21, -4.98], "upper_half": [-8.21, -4.6]}}}, "rise_of_the_vacuum_level_over_the_held_atoms'_potential": {"r²SCAN+rVV10": 0.64, "RPBE": 0.63, "rev-vdW-DF2": 0.53, "HSE06": 0.7}}, "other_structures": {"others_that_r²SCAN+rVV10_relaxed_to_within_0.01_to_0.2_eV_a_cell": 7, "some_with_other_sites_or_bonds (which needn't be the next lowest)": [{"r²SCAN+rVV10_energy_above_this_one_eV_a_cell": 0.14, "added_atoms": "2 Br bonded to 1 Ti; 2 H bonded to 1 O. Broken bonds of the surface's own: 2."}, {"r²SCAN+rVV10_energy_above_this_one_eV_a_cell": 0.28, "added_atoms": "2 Br bonded to 1 Ti; 2 H bonded to 1 O. Broken bonds of the surface's own: 3. New ones: 6."}, {"r²SCAN+rVV10_energy_above_this_one_eV_a_cell": 0.48, "added_atoms": "2 Br bonded to 1 Ti; 2 H bonded to 1 O. Broken bonds of the surface's own: 0."}]}, "structure": {"about": "Relaxed in r²SCAN+rVV10, in Cartesian Å, and without its 78 deepest atoms.", "cell": [[11.325, 0.0, 0.0], [0.0, 11.325, 0.0], [0.0, 0.0, 28.0]], "added": ["Br 9.43 3.64 13.76", "Br 9.44 7.67 13.75", "H 3.75 5.81 12.41", "H 3.77 7.78 11.40"], "others": ["O 3.77 6.16 11.52", "Ti 9.43 3.88 11.42", "Ti 9.43 7.42 11.41", "O 3.77 8.75 11.18", "O 9.43 5.65 11.00", "O 10.90 3.04 10.78", "O 7.96 3.04 10.77", "O 7.96 8.25 10.76", "O 10.90 8.25 10.75", "O 3.77 3.42 10.46", "O 7.47 11.32 10.33", "O 0.07 11.32 10.33", "O 3.77 0.14 10.26", "Ti 3.77 5.14 9.98", "Ti 3.77 9.73 9.73", "Ti 11.30 1.66 9.64", "Ti 7.56 1.66 9.64", "Ti 7.55 9.64 9.64", "Ti 11.31 9.64 9.64", "Ti 3.77 1.81 9.56", "O 1.87 9.47 9.26", "O 5.67 9.47 9.26", "O 1.85 1.89 9.23", "O 5.69 1.88 9.23", "O 9.43 1.55 9.15", "O 9.43 9.78 9.15", "O 5.15 5.56 8.90", "O 2.39 5.55 8.90", "O 11.13 5.63 7.86", "O 7.73 5.63 7.86"]}, "run_times": ["r²SCAN+rVV10 relaxation of the starting surface in our DFT code, with other functionals' single points, 2 runs (108 atoms): 575 to 1,186 s each on 16 vCPUs (AMD EPYC, AMD EPYC 9755).", "r²SCAN+rVV10 relaxations of a gas in our DFT code, with other functionals' single points, 2 runs (2 to 3 atoms): 320 to 800 s each on 8 vCPUs (AMD EPYC).", "relaxations with the treatment undone, on the learned potential PET-MAD-S (1.6): 53 s on 16 vCPUs (AMD EPYC 9755).", "HSE06 single points in our DFT code, from r²SCAN+rVV10's states, 2 runs (108 to 112 atoms): 47 to 100 s each on one H100.", "basin hopping on the learned potentials PET-MAD-XS and PET-MAD-S (1.6), 3 runs (112 atoms): 1,241 to 1,771 s each on 16 vCPUs (AMD EPYC, Intel Xeon).", "random changes to structures, with no calculation: 7 s on 4 vCPUs (Intel Xeon).", "relaxations with a learned potential, and not DFT, 3 runs (112 atoms): 4 to 26 s each on one shared H100.", "r²SCAN+rVV10 relaxations of a coverage's candidates in our DFT code, with other functionals' single points, 3 runs (112 atoms): 1,123 to 7,577 s each on 16 vCPUs (AMD EPYC 9755).", "r²SCAN+rVV10 relaxations of the surfaces that products leave behind, in our DFT code, with other functionals' single points (109 atoms): 1,142 s on 16 vCPUs (AMD EPYC 9755)."]}